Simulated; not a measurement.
{"formula": "GeV2S4", "space_group": "C2/m", "property": "relaxed structure and formation energy", "method": {"name": "r²SCAN", "program": "dft", "known_error": "On magnetic metals in our tests, it missed measured formation enthalpies by 0.08 eV per atom and volumes by 2% on average. Its competing phases and elements may have used any of our builds. Put on one zero, their energies agreed within 0.13 meV per atom in nine of ten, but about one magnetic run in fifty ended in another state."}, "notes": ["A learned potential took the relaxation's first steps, and DFT finished it. No distortion of lower symmetry was looked for, except any that an order of spins or orbitals brings, so the crystal may be unstable against one.", "The hull is built from a list of measured and predicted phases of these elements, in the same method. Most of those were relaxed by a learned potential and then loosely by DFT, which in a few left the potential's cell as it was.", "In our tests the cohesive energies of 22 transition metals missed by 0.4 eV per atom on average, and a compound carries its elements' errors in proportion.", "The states at the Fermi level are averaged over about 0.1 eV.", "A label such as S1 counts that element's sites, in the structure's order.", "Our list of phases has no other structure of this formula, so none was compared.", "Without a U, r²SCAN can turn an insulating sulfide or selenide with moments into a metal, as r²SCAN did GaV₄S₈ in our tests, though most such metals had no gap in HSE06 either.", "r²SCAN can give a metal moments that are too large, or that the real one lacks, and can choose the wrong order."], "caution": "Some of these results are doubtful; see the notes after them.", "structure": {"cell": {"a": 13.413, "b": 3.454, "c": 5.974, "beta": 112.6}, "sites": [["Ge", "2a", 0, 0, 0], ["V", "4i", 0.263, 0, 0.2967], ["S", "4i", 0.1276, 0, 0.4623], ["S", "4i", 0.3518, 0, 1.0023]], "relaxed_in": "r²SCAN", "before_relaxation": {"source": "a calculated one from the Alexandria database", "space_group": "C2/m", "cell": {"a": 13.553, "b": 3.313, "c": 5.787, "beta": 110.31}, "sites": [["Ge", "2a", 0, 0, 0], ["V", "4i", 0.2589, 0, 0.3141], ["S", "4i", 0.1244, 0, 0.4742], ["S", "4i", 0.3449, 0, 0.9953]]}}, "values": {"formation_energy_eV_per_atom": -0.892, "energy_above_hull_meV_per_atom": 92, "cohesive_energy_eV_per_atom": 4.47, "band_gap_eV": 0.0, "states_at_fermi_level_per_eV_per_atom": 0.14, "unenhanced_sommerfeld_coefficient_mJ_per_K2_per_mol_of_atoms": 0.32, "density_g_per_cm3": 3.93, "volume_Å3_per_atom": 18.25, "magnetic_order": "antiferromagnetic", "kind_of_order_is_decided_in_this_method": false, "net_moment_μB_per_formula_unit": 0.0, "dimensions_of_bonding": 3, "is_polar": false, "nearest_neighbours_Å": {"V–S": 2.36, "Ge–S": 2.63}, "neighbours": {"Ge": "6 S (2 at 2.63 and 4 at 2.64 Å) [GeS₆ octahedron, angles 80 to 100°]", "V": "6 S at 2.36 to 2.54 Å and 2 V at 3.11 Å [VS₆ octahedron, angles 80 to 98°]", "S1": "3 V (2 at 2.36 and 1 at 2.38 Å) and 1 Ge at 2.63 Å", "S2": "3 V (1 at 2.47 and 2 at 2.54 Å) and 2 Ge at 2.64 Å"}, "shortest_distances_of_other_pairs_Å": {"Ge–V": 3.28, "Ge–Ge": 3.45}, "lowest_mixture_of_other_formulas": [{"formula": "V3S4", "space_group": "C2/m", "share_of_atoms": 0.667, "formation_energy_eV_per_atom": -1.304, "structure_is_from": "the Materials Project"}, {"formula": "GeS2", "space_group": "P2_1/c", "share_of_atoms": 0.286, "formation_energy_eV_per_atom": -0.402, "structure_is_from": "the Materials Project"}, {"formula": "Ge", "share_of_atoms": 0.048}], "energy_above_that_mixture_meV_per_atom": 92}, "notes_on_the_results": {"notes": ["Through its 6 S, Ge shares faces with 2 V, edges with 2 Ge, and corners with 12 V. Through its 6 S, V shares a face with 1 Ge, edges with 6 V, and corners with 6 Ge.", "The formation energy is relative to diamond Ge, bcc V and orthorhombic S₈.", "The magnetic order is undecided, since the lowest states are too close to rank with confidence.", "A non-collinear magnetic order, of which none was calculated, is likely to be lower.", "In its magnetic order, a distortion strains the crystal by up to 0.9% and shifts atoms by up to 0.05 Å, which is averaged out in the structure that is given. Before that averaging, V has 6 S at 2.32 to 2.54 Å.", "It has no gap, as the valence and conduction bands overlap, by at least 0.23 eV."]}, "run_times": {"relaxation_and_ground_state": ["The learned potential PET-OMat, first guess at the structure, which DFT may not use (7 atoms): 7 s on 4 vCPUs (AMD EPYC).", "r²SCAN single point, 8 runs (7 atoms): from 7 s (288 k-points, light settings) to 20 s (288 k-points, spin-polarised, light settings) on 4 vCPUs (AMD EPYC), summing to 1.8 min.", "r²SCAN single point, 21 runs (spin-polarised): from 5 s (14 atoms, 144 k-points, light settings) to 30 s (14 atoms, 392 k-points) on 16 vCPUs (AMD EPYC), summing to 3.6 min.", "r²SCAN relaxation, 6 runs (spin-polarised): from 19 s (14 atoms, 160 k-points, 5 steps) to 35 s (14 atoms, 180 k-points, 8 steps) on 16 vCPUs (AMD EPYC), summing to 2.4 min.", "r²SCAN single point with band energies, 3 runs (14 atoms, 392 k-points, spin-polarised): from 20 s (bands at 30 k-points) to 53 s (bands at 466 k-points) on 16 vCPUs (AMD EPYC), summing to 1.8 min.", "Together these used 2.2 vCPU-hours."]}}